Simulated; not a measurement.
{"formula": "Li2In2TeSe3", "space_group": "C2", "property": "band gap", "method": {"name": "HSE06, without phonons or spin–orbit coupling, but for the values that name the coupling", "program": "dft", "known_error": "In our tests on 150 semiconductors to which it gave 1 to 4 eV, HSE06 missed the measured gap by 0.3 eV on average, and was up to about 1 eV too narrow in ionic ones."}, "notes": ["The change that spin–orbit coupling makes to the gap is from HSE06 made self-consistent with it.", "In our tests on 16 gaps under 4 eV, HSE06 with the coupling was 0.2 eV narrower than measured on average, and it can be 1 eV narrower in an ionic crystal."], "structure": {"cell": {"a": 13.285, "b": 6.017, "c": 6.141, "beta": 116.66}, "sites": [["Li", "4c", 0.1364, 0, 0.8675], ["In", "4c", 0.1261, 0.4723, 0.3833], ["Te", "2a", 0, 0.7527, 0], ["Se", "2b", 0, 0.2173, 0.5], ["Se", "4c", 0.2495, 0.7275, 0.7496]], "relaxed_in": "r²SCAN+rVV10", "starting_structure": "a calculated one from the Open Quantum Materials Database"}, "values": {"band_gap_eV": 2.4, "gap_type": "direct", "valence_top_at": "Γ", "conduction_bottom_at": "Γ", "least_direct_gap_eV": 2.4, "band_gap_with_spin_orbit_eV": 2.25, "least_direct_gap_with_spin_orbit_eV": 2.25}, "ground_state": {"method": "r²SCAN+rVV10", "program": "dft", "energy_above_hull_meV_per_atom": 6, "band_gap_eV": 1.95, "band_gap_with_spin_orbit_eV": 1.83, "magnetic_order": "none"}, "run_times": {"this_property": ["HSE06 single point with band energies (8 atoms, 48 k-points, bands at 4 k-points): 14 s on 16 vCPUs (AMD EPYC).", "HSE06 single point (8 atoms, 16 k-points): 5 s on 16 vCPUs (AMD EPYC).", "HSE06+SOC single point (8 atoms, 16 k-points): 36 s on 16 vCPUs (AMD EPYC).", "Together these used 15 vCPU-minutes."]}}